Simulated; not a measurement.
{"fragment": "CH2NH", "formula": "CH3N", "face": "hexagonal MoSi₂(10-11)", "about": "Part of a network of reactions for the thermal atomic layer deposition of MoSi2 on itself. The slab was cut from the crystal at rev-vdW-DF2's lattice (a = 4.612, c = 6.600 Å), and is 6.8 Å thick, with its lowest 45% of atoms held and Si outermost. In rev-vdW-DF2 it had the lowest surface energy, by only 0.7%, of 24 endings of 6 low-index faces that aren't polar, each in its smallest cell, at chemical potentials midway between those of the film's equilibria with its two neighbouring solids. In rev-vdW-DF2's tests of this slab with Cl, CO and an adatom, a finer k-mesh than the energies' moved an energy of adsorption by up to 0.02 eV (1.5%), a wider cell (where the site was the same) by 0.02 eV (1.3%), and more held layers by 0.03 eV (2.0%), where the percentages are of those energies' mean size. The solid MoSi2 of a cycle's reactions is the usual form, against which this one's static energy is +0.028 eV an atom in rev-vdW-DF2. The film is taken to be this form of the crystal, though it may grow in another, or be amorphous.", "method": "Plane-wave PAW DFT. rev-vdW-DF2 made the structures and vibrations, from starts that learned potentials proposed, and r²SCAN+rVV10, optB88-vdW and RPBE are single points on those structures. optB88-vdW is close kin to rev-vdW-DF2, so their agreement shows little, and RPBE has no dispersion, so it binds large fragments too weakly. A star marks what is adsorbed. Each fragment is alone in its cell on a clean face, where a film that grows is crowded and rough. Energies are electronic, with no zero-point energy unless they say so. The slab is Mo18Si42, with its lowest 27 atoms held, in a cell of 1.07 nm² by 22.5 Å, with a dipole correction. Its k-mesh is 2×2 shifted for structures and 3×3 for energies, which are extrapolated from a Gaussian smearing of 0.2 eV. Each energy had a search for lower electronic states. rev-vdW-DF2's also tested for a magnet, and the other methods have spin only where it found one. Free molecules and solids were relaxed in rev-vdW-DF2 too, in cells and meshes of their own, and each method has one cutoff for them and the slab. Atoms count as bonded within 1.22 times the sum of their covalent radii plus 0.1 Å, and hollows of different stacking aren't told apart. Wavenumbers are with the slab held still, so by the reduced mass the stretch of a bond to one of its atoms is too low, by up to about half where that atom is much the lighter.", "search": "The learned potential PET-MAD relaxed 40 starts, which were made by docking it at random sites. It then tried 16 changes to the lowest. Another learned potential relaxed 96 more starts. DFT relaxed 5 of the proposed structures.", "known_errors": ["Against 9 binding energies of H, O and small molecules on Ru, Rh and Ir, derived from measurements, the mean absolute error was 0.33 eV (29% of the mean size) in rev-vdW-DF2, 0.49 (43%) in r²SCAN+rVV10, 0.33 (29%) in optB88-vdW and 0.29 (25%) in RPBE. In rev-vdW-DF2, all of them were too strong. RPBE's error is mostly that of NH₃ and two alkanes, which it binds too weakly or not at all. In rev-vdW-DF2, 7 differences between them of over 0.2 eV (0.61 on average) were 25% off, and 100% had the right sign. So rev-vdW-DF2 missed our pass mark (0.2 eV and 25%, with differences under 50% off and 85% right in sign). Trends between faces are barely tested. No measured case had a halogen, a precursor or a large ligand, or was on Mo or a compound.", "A random 75 early fragments were searched again, about three times as hard and from another seed. In rev-vdW-DF2 that found a state over 0.1 eV lower (3% of a mean formation energy) in 6 of them, by at most 0.8 eV. The larger ones among them had had about 50 to 65 starts on PET-MAD, where later ones have 112."], "adsorption_energy_eV": {"reaction": "CH2NH(g) → CH2NH*", "rev-vdW-DF2": -2.13, "r²SCAN+rVV10": -2.38, "optB88-vdW": -2.11, "RPBE": -1.33, "range": "1.05 eV, 53% of their mean size (0.27 eV without RPBE)", "signs": "agree"}, "formation_energy_eV": {"reaction": "CH4(g) + NH3(g) → CH2NH* + 2 H2(g)", "rev-vdW-DF2": 0.27, "r²SCAN+rVV10": 0.31, "optB88-vdW": 0.24, "RPBE": 1.13, "range": "0.89 eV, 183% of their mean size (0.07 eV without RPBE)", "signs": "agree"}, "desorption": {"about": "Whole, by detailed balance with an ideal gas, assuming that every collision sticks with no barrier, on 15 sites a nm². It may react sooner. The adsorbate's atoms vibrate harmonically on a rigid slab, with imaginary modes and those under 50 cm⁻¹ raised to that, which understates the entropy of what is loosely bound.", "°C": [200, 300, 400], "rev-vdW-DF2_zero_point_change_on_adsorbing_eV": 0.1, "free_energy_of_adsorption_at_10_Pa_eV": {"rev-vdW-DF2": [-0.73, -0.45, -0.18], "r²SCAN+rVV10": [-0.98, -0.7, -0.42], "optB88-vdW": [-0.71, -0.43, -0.15], "RPBE": [0.07, 0.35, 0.63]}, "log10_rate_constant_per_s": {"rev-vdW-DF2": [-3.6, 0.1, 2.8], "r²SCAN+rVV10": [-6.2, -2.0, 0.9], "optB88-vdW": [-3.4, 0.4, 3.0], "RPBE": [4.9, 7.2, 8.8], "range": [11.1, 9.2, 7.9], "range_without_RPBE": [2.8, 2.4, 2.1]}}, "in_rev-vdW-DF2": {"bonded": "C to 1 Si; N to 1 Mo and 1 Si", "bonds_to_the_slab_Å": {"C1–Si(s)": [1.93], "N4–Si(s)": [1.84], "N4–Mo(s)": [2.28]}, "own_bonds_Å": {"C1–H2": 1.1, "C1–H3": 1.1, "C1–N4": 1.5, "N4–H5": 1.02}, "bader_charge_e": -1.28, "bader_charges_e": {"C1": -0.32, "H2": 0.03, "H3": 0.02, "N4": -1.39, "H5": 0.38}, "work_function_eV": {"clean": 5.07, "with_it": 4.54}, "d_band_centre_of_the_bonded_atoms_when_clean_eV": -0.1, "largest_move_of_a_slab_atom_Å": 0.39, "wavenumbers_cm-1": "172 296 387 489 556 717 755 952 1101 1161 1262 1398 2927 2995 3373", "poses_and_their_eV_above_it_on_the_structures_mesh": [["C to 1 Si; N to 1 Mo and 1 Si", 0.0], ["C to 1 Si; N to 1 Mo and 1 Si", 0.02], ["C to 1 Mo; N to 1 Mo and 1 Si", 0.2], ["C to 1 Si; N to 2 Si", 0.25], ["C to 1 Si; N to 1 Si", 0.26]], "structure_Å": "C1 0.00 0.00 1.17; H2 -0.35 -0.82 1.82; H3 0.76 0.59 1.71; N4 -1.17 0.82 0.75; H5 -1.92 0.82 1.46; Si(s) 0.50 -0.73 -0.54; Mo(s) -2.02 0.01 -1.21; Si(s) -0.83 2.51 0.12"}, "run_times": ["a search for a fragment's poses with the learned potential PET-MAD (65 atoms): 170 s on 16 vCPUs (Intel Xeon).", "relaxations with a learned potential, and not DFT (65 atoms): 19 s on one shared H100.", "rev-vdW-DF2 relaxation of a slab, 6 runs (60 to 65 atoms): 35 to 110 s each on 16 vCPUs (AMD EPYC, Intel Xeon).", "rev-vdW-DF2 single point on a slab, with a search for lower electronic states, 3 runs (60 to 65 atoms): 17 to 202 s each on 16 vCPUs (AMD EPYC).", "r²SCAN+rVV10 single point on a slab, with a search for lower electronic states, 2 runs (60 to 65 atoms): 61 to 80 s each on 16 vCPUs (AMD EPYC).", "optB88-vdW single point on a slab, with a search for lower electronic states, 2 runs (60 to 65 atoms): 76 to 101 s each on 16 vCPUs (Intel Xeon).", "RPBE single point on a slab, with a search for lower electronic states, 2 runs (60 to 65 atoms): 34 to 35 s each on 16 vCPUs (AMD EPYC, Intel Xeon).", "rev-vdW-DF2 force constants of an adsorbate by finite differences in the DFT code (65 atoms): 821 s on 16 vCPUs (Intel Xeon)."]}